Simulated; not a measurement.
{"what": "The least recoil energy that knocks O off a surface, as in sputtering and in the ion step of plasma atomic layer etching", "surface": "bare IrO₂(110)", "kick": "It's given to the O atom, along the outward normal.", "series": "Other records change the material, its ending, the modifier, its coverage, the kicked atoms or the angle.", "method": "Born–Oppenheimer molecular dynamics in plane-wave PAW DFT, with r²SCAN in VASP, a cutoff of 400 eV and no dipole correction. It has a shifted 2×2 mesh, Gaussian smearing of 0.2 eV, whose free energy it follows, and the PAW files Ir and O.", "search": "The kicked atoms are given one common velocity, and the rest start still, at 0 K. Velocity Verlet moves them on VASP's forces, with no thermostat and a time step that keeps each move under about 0.1 Å. As bonds stretch, the electrons are solved again from spin-polarised starts, and a lower state is taken. A trial near the threshold then goes back to about where that state became the lower. The energy that it still gains is added to the outward motion of the kicked atoms and their ligands. A trial ends once the leading atom has turned back, or has come clear, with whatever it carries, by 2.5 Å more than the covalent radii's sum and at least 4 Å, or by 0.8 Å less once it's over the whole slab and pulled by under 0.2 eV/Å. One that does neither in 1.6 ps or 700 steps, or that nears the slab's next image, counts as not leaving. One that is clear counts as leaving if it has energy to spare. That is its kinetic energy along the normal, less the binding that remains and the numerical drift of the total energy, of which a hot molecule, or one with atoms that weren't kicked, is charged only its rise's share. The binding comes from the slab and the fragment calculated apart, each neutral and as it stands. Kicks are tried until one that takes it off and one that doesn't lie within 6%. That assumes that a stronger kick never does less, which can fail where the atom runs into others or can take them with it. Where that seemed likely, a weaker kick was tried too.", "limits": "This is one site and one direction, and counts only the first flight. What leaves is taken to be neutral, and the electrons stay in their lowest state that was found. Their total spin is free to change, which a real flight may be too quick for, and would then cost more. There are no vibrations, which would spread the threshold, and no spin–orbit coupling, which would lower it for a heavy open-shell atom. It isn't the ion energy at which sputtering begins, since an ion passes on only part of its energy, and that has to be turned outwards.", "check_against_measurements": "Three thresholds in r²SCAN were checked against electron-beam damage. A threshold's largest part is the energy to free an atom, which was checked by 24 elements' cohesive energies, without zero-point or spin–orbit terms. In r²SCAN those are a mean of 0.36 eV (6%) off, and the differences between elements 0.51 eV (25%), of which 94% have the right sign. The three thresholds meet the marks that were set beforehand, and those differences miss theirs, of 20%. Neither check has a surface of this sort, so it's unchecked.", "slab": "Ir₃₆O₇₂, over 120 Å². The slab was cut from the bulk crystal, with 3 trilayers. The lowest is held at the bulk's places. This thin slab shears by about 0.2 Å across its rows, which a thick one may not. Its lattice is r²SCAN+rVV10's, from our DFT code. Its free atoms were relaxed in r²SCAN in VASP, to a largest force of 0.03 eV/Å.", "threshold_in_r²SCAN": {"eV": 5.76, "between_eV": [5.606, 5.914], "found": "as the middle of those two kicks, to within 2.7%", "the_O_leaves_just_above_it_as": "O", "ratio_to_the_frozen_removal_energy": 1.03}, "doubts": ["Some of these results are doubtful; see the notes after them."], "the_kicked_atoms": {"about": "In r²SCAN, before the kick. Bonds are judged by distance, up to 1.25 times the covalent radii's sum, but none is counted between a compound's cations, and only one for an H on a non-metal. Bader's charges scatter by about 0.1 e between like atoms.", "kicked_mass_Da": 16.0, "depth_of_the_O_under_the_highest_atom_Å": 0.0, "bonds_to_the_rest_Å": {"O–Ir": [1.97, 1.97]}, "Bader_charges_e": {"the_kicked_O": -0.76, "mean_of_the_atoms_that_hold_it": {"Ir": 1.8}}}, "frozen_removal_energy": {"about": "The energy to take the kicked atoms far away with every atom frozen, theirs and the slab's, as single points on the r²SCAN structure. The slab and the free atoms are each neutral, and each the lowest that a few starting spins led to. The other methods start from r²SCAN's electronic states, and only rVV10 has long-range dispersion. Nothing relaxes, so it's more than a desorption energy.", "eV": {"r²SCAN": 5.59, "r²SCAN+rVV10": 5.71, "PBEsol": 6.3, "RPBE": 5.28}, "the_methods": "agree that it costs energy", "spread_eV": 1.02, "spread_%_of_r²SCAN's": 18.3, "moments_in_r²SCAN_μB": {"free O": 2, "the slab that is left": 1.08}, "note": "The slab that is left has 0.0 μB in PBEsol and 0.3 μB in RPBE."}, "trials_in_r²SCAN": [{"kick_eV": 5.606, "outcome": "the O turned back", "after_fs": 137, "steps_calculated": 58, "highest_rise_Å": 2.37, "drift_of_the_total_energy_%_of_the_kick": -0.4}, {"kick_eV": 5.914, "outcome": "O leaves", "after_fs": 72, "steps_calculated": 37, "highest_rise_Å": 2.65, "kinetic_energy_along_the_normal_eV": 0.29, "binding_that_remains_eV": 0.13, "spare_eV": 0.16, "drift_of_the_total_energy_%_of_the_kick": 0.0}, {"kick_eV": 8.132, "outcome": "O leaves", "after_fs": 37, "steps_calculated": 33, "highest_rise_Å": 2.58, "kinetic_energy_along_the_normal_eV": 2.59, "binding_that_remains_eV": 0.15, "spare_eV": 2.44, "drift_of_the_total_energy_%_of_the_kick": 0.0}], "the_slowest_flight_that_left": {"about": "In r²SCAN, after the kick of 5.914 eV. The rise, the kinetic energy and the pull are along the normal, for the centre of mass of the kicked atoms with any ligands that hung on them, less any that have broken away. Their moment is that within the PAW spheres, which hold only part of it.", "columns": ["fs", "rise_Å", "kinetic_energy_eV", "the_cell's_potential_energy_eV", "pull_back_eV_per_Å", "moment_μB"], "rows": [[6.71, 0.53, 4.22, 1.69, 4.69, 0.48], [15.31, 1.06, 2.28, 3.58, 3.0, 0.95], [27.45, 1.58, 1.04, 4.79, 1.67, 1.23], [41.66, 2.0, 0.54, 5.22, 0.78, 1.39], [65.66, 2.54, 0.31, 5.52, 0.28, 1.49]], "hardest_pull_eV_per_Å": 4.79, "at_a_rise_of_Å": 0.45, "as_O_comes_clear": {"angle_from_the_normal_deg": 2, "kinetic_energy_of_its_sideways_motion_eV": 0.0, "kinetic_energy_of_the_slab_eV": 0.09, "largest_move_of_an_atom_of_the_slab_Å": 0.15}}, "least_energy_of_a_particle_that_could_give_the_kick": {"about": "By the kinematics of one elastic head-on collision, from the r²SCAN threshold. They hold only for one direct hit from behind the atom, as by an electron that has crossed a thin foil, and aren't thresholds for a plasma's ions.", "an_ion_eV": {"He": 9.0, "Ne": 5.84, "Ar": 7.05, "Kr": 10.7, "Xe": 14.9}, "an_electron_keV": 40.4}, "tests_of_the_method": {"The frozen removal energy in r²SCAN on a Γ-centred 3×3 mesh": {"eV": 5.6, "difference_eV": 0.0, "difference_%": 0.1}}, "structure": {"about": "In Å, with atoms counted from 0.", "cell": [[11.395, 0.0, 0.0], [-4.374, 10.522, 0.0], [0.0, 0.0, 22.7]], "symbols": ["O", "O", "O", "O", "O", "O", "Ir", "Ir", "Ir", "Ir", "Ir", "Ir", "Ir", "Ir", "Ir", "Ir", "Ir", "Ir", "O", "O", "O", "O", "O", "O", "O", "O", "O", "O", "O", "O", "O", "O", "O", "O", "O", "O", "O", "O", "O", "O", "O", "O", "Ir", "Ir", "Ir", "Ir", "Ir", "Ir", "Ir", "Ir", "Ir", "Ir", "Ir", "Ir", "O", "O", "O", "O", "O", "O", "O", "O", "O", "O", "O", "O", "O", "O", "O", "O", "O", "O", "O", "O", "O", "O", "O", "O", "Ir", "Ir", "Ir", "Ir", "Ir", "Ir", "Ir", "Ir", "Ir", "Ir", "Ir", "Ir", "O", "O", "O", "O", "O", "O", "O", "O", "O", "O", "O", "O", "O", "O", "O", "O", "O", "O"], "positions": [[6.139, 3.507, 2.0], [8.767, 1.754, 2.0], [3.51, 5.261, 2.0], [0.0, 0.0, 2.0], [-1.746, 8.768, 2.0], [0.882, 7.015, 2.0], [4.383, 0.877, 3.21], [2.638, 9.645, 3.21], [1.755, 2.63, 3.21], [5.266, 7.892, 3.21], [7.894, 6.138, 3.21], [-0.873, 4.384, 3.21], [7.453, 2.63, 3.21], [10.081, 0.877, 3.21], [4.824, 4.384, 3.21], [-3.06, 9.645, 3.21], [-0.432, 7.892, 3.21], [2.196, 6.138, 3.21], [6.369, 1.006, 3.21], [4.623, 9.774, 3.21], [3.741, 2.76, 3.21], [7.251, 8.021, 3.21], [-1.516, 6.267, 3.21], [1.112, 4.514, 3.21], [8.537, 4.255, 3.21], [-0.23, 2.501, 3.21], [5.908, 6.008, 3.21], [2.398, 0.747, 3.21], [0.652, 9.516, 3.21], [3.28, 7.762, 3.21], [6.139, 3.507, 4.419], [8.767, 1.754, 4.419], [3.51, 5.261, 4.419], [0.0, 0.0, 4.419], [-1.746, 8.768, 4.419], [0.882, 7.015, 4.419], [7.742, 5.91, 5.138], [-1.025, 4.157, 5.138], [5.113, 7.663, 5.138], [1.602, 2.401, 5.138], [4.231, 0.649, 5.138], [2.485, 9.418, 5.138], [6.092, 3.438, 6.392], [8.72, 1.684, 6.392], [3.464, 5.192, 6.392], [6.974, 10.453, 6.392], [-1.792, 8.699, 6.392], [0.836, 6.945, 6.392], [9.163, 5.194, 6.365], [0.396, 3.44, 6.365], [6.535, 6.948, 6.365], [3.024, 1.686, 6.365], [1.278, 10.455, 6.365], [3.906, 8.701, 6.365], [8.078, 3.569, 6.483], [-0.689, 1.815, 6.483], [5.45, 5.322, 6.483], [1.94, 0.061, 6.483], [0.194, 8.83, 6.483], [2.822, 7.076, 6.483], [-1.148, 6.818, 6.285], [1.48, 5.064, 6.285], [7.618, 8.572, 6.285], [4.108, 3.311, 6.285], [6.736, 1.557, 6.285], [4.991, 10.325, 6.285], [7.959, 6.235, 7.595], [-0.808, 4.481, 7.595], [5.33, 7.988, 7.595], [1.82, 2.727, 7.595], [4.448, 0.974, 7.595], [2.702, 9.742, 7.595], [-1.855, 8.606, 8.362], [0.773, 6.852, 8.362], [6.913, 10.36, 8.362], [3.402, 5.099, 8.362], [6.03, 3.345, 8.362], [8.658, 1.591, 8.362], [7.779, 5.966, 9.507], [-0.988, 4.213, 9.508], [5.151, 7.72, 9.508], [1.641, 2.459, 9.508], [4.269, 0.705, 9.508], [2.523, 9.474, 9.508], [-0.546, 7.721, 9.608], [2.082, 5.968, 9.608], [-3.174, 9.475, 9.608], [4.711, 4.214, 9.608], [7.338, 2.46, 9.608], [9.967, 0.707, 9.608], [-1.631, 6.096, 9.678], [0.998, 4.342, 9.678], [7.137, 7.85, 9.678], [3.626, 2.589, 9.678], [6.254, 0.834, 9.678], [4.508, 9.603, 9.678], [0.541, 9.35, 9.559], [3.17, 7.597, 9.558], [2.287, 0.582, 9.559], [5.797, 5.843, 9.558], [8.426, 4.089, 9.559], [-0.341, 2.336, 9.558], [-1.839, 8.63, 10.782], [0.789, 6.876, 10.782], [6.928, 10.383, 10.782], [3.417, 5.122, 10.782], [6.046, 3.368, 10.782], [8.674, 1.615, 10.782]], "held_atoms": [0, 1, 2, 3, 4, 5, 6, 7, 8, 9, 10, 11, 12, 13, 14, 15, 16, 17, 18, 19, 20, 21, 22, 23, 24, 25, 26, 27, 28, 29, 30, 31, 32, 33, 34, 35], "kicked_atoms": [102], "direction_of_the_kick": [0, 0, 1], "moves_of_over_0.2_Å_by_the_end_of_the_trial_at_5.914_eV": {"O 102": [-0.01, -0.03, 2.65]}}, "notes_on_the_results": {"doubts": ["r²SCAN gives this metal's slab magnetic moments once the kicked atoms are gone, which the real one probably lacks."]}, "run_times": ["r²SCAN relaxation in VASP (108 atoms): 3,712 s on 32 vCPUs (AMD EPYC).", "single point in VASP (r²SCAN), 6 runs (107 to 108 atoms): 465 to 3,360 s each on 32 vCPUs (AMD EPYC, Intel Xeon).", "single points of a free atom or molecule in VASP, in several spin states (r²SCAN) (1 atoms): 37 s on 16 vCPUs (AMD EPYC).", "a leg of a r²SCAN trajectory in VASP, 12 runs (108 atoms): 4,626 to 12,142 s each on 32 vCPUs (AMD EPYC, Intel Xeon).", "single points in VASP (r²SCAN, r²SCAN+rVV10, PBEsol, RPBE), 2 runs (107 to 108 atoms): 899 to 2,877 s each on 32 vCPUs (AMD EPYC, Intel Xeon).", "single points of a free atom or molecule in VASP, in several spin states (r²SCAN, r²SCAN+rVV10, PBEsol, RPBE) (1 atoms): 45 s on 16 vCPUs (AMD EPYC).", "r²SCAN single point in VASP, with Bader's charges by critic2 (108 atoms): 451 s on 32 vCPUs (AMD EPYC)."]}